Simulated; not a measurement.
{"material": "amorphous SiO₂/largely crystalline HfO₂ with an oxide layer of 50% Ca and 50% Na", "family": "dipole layers between amorphous silica and largely crystalline hafnia", "design": {"dopant": "Na", "codopant": "Ca", "share": 50}, "added_cations_1e14_per_cm2": {"Ca": 3.63, "Na": 3.63}, "method": "Learned potentials made this structure. NEP89 quenched the two films, and PET-MAD relaxed them, and then, with every mass set to 25 u, melted the middle of the stack at 5000 K, held it at 3200 K for 4.5 ps, cooled it to 1400 K in 9 ps and then to 100 K, and relaxed it. r²SCAN at 500 eV (PAW, Γ point, dipole correction) then relaxed it for up to 12 steps, towards 0.12 eV/Å. Atoms tagged 0 stayed where the potentials put them, and those tagged 2 moved as one body. The undoped stacks' and crystalline oxides' values were calculated beforehand in the DFT code, with the same PAW files. A threshold shift is the vacuum step of a blank, which is the same stack with a layer of HfO₂, less this stack's.", "check_against_measurements": "This method missed its check: for six elements, differences between mean shifts were 0.32 V off, where 0.25 was allowed and predicting no change gives 0.44. That supports a large change's direction, and not its size. The other quantities are unchecked. No measured shift was compared for Ca. No measured shift was compared for Na.", "limits": "There is no silicon channel, gate metal or fixed charge, and the layer was put at the interface by hand. The potentials have no explicit long-range electrostatics. PET-MAD's energies favour large dipoles more than r²SCAN's do, so it probably exaggerates differences between layers. The slab's free faces can set its gap. The melt's height is fixed by an assumed volume for each oxide, which the added thickness mostly repeats.", "note": "This is one small glass. Its step scatters from glass to glass by 0.6 to 1.2 V, depending on the layer, so only the mean of many is a prediction. A state's shares are as the DFT code divides it among the atoms, and another division would give other shares.", "zero_of_the_shifts": "The blank only adds HfO₂ to HfO₂, which should shift nothing, yet its vacuum step lies 0.26 ± 0.05 V from that of the stack with no layer, for an unknown cause. So the zero of these shifts is unsure by about that much, and those from the blank were mostly more negative than the measured ones.", "threshold_shift_of_all_cells_V": {"mean": -1.185, "standard_error": 0.087, "cells": 128, "mean_from_the_stack_with_no_layer": -0.92}, "r2SCAN": {"vacuum_step_hafnia_less_silica_eV": -0.861, "slab_gap_eV": 4.151, "highest_filled_state_shares": {"Si": 0.04, "O": 0.94, "Hf": 0.0, "Na": 0.01, "Ca": 0.0}, "lowest_empty_state_shares": {"Si": 0.1, "O": 0.6, "Hf": 0.16, "Na": 0.11, "Ca": 0.04}, "threshold_shift_V": -1.071, "largest_force_left_eV_per_angstrom": 0.116, "dopants": {"Ca": {"effective_coordination_number": 4.95, "oxygen_bond_angstrom": 2.336, "share_of_its_oxygens_on_Si": 0.26, "share_of_its_oxygens_on_Hf": 0.79}, "Na": {"effective_coordination_number": 3.87, "oxygen_bond_angstrom": 2.377, "share_of_its_oxygens_on_Si": 0.72, "share_of_its_oxygens_on_Hf": 0.33}}, "Si_O_Si_bridges": 44, "oxygens_on_one_Si": 8, "O_O_bonds": 0}, "structure_from_the_learned_potentials": {"cell_angstrom": [10.5, 10.5, 28.0], "elements": "Si O O O O Si Si O O O Si O Si O O Si Si O Si Si O O O O O O O Si O O Si O O O O O O O Si O Si Si O O Si O Si O O O O Si O O O O Si O O O Si O O Si O O Si O O Si Si Si O Hf Hf O O O O O O O O Hf O Hf O O O O O Hf O Hf O Hf O O O O O Hf Hf O O Hf Hf O O O O O Hf Hf O O O O Hf Hf O O O O Hf Hf O O O O Hf Hf O O Hf Hf O Hf Hf O O O Hf O O Na Na O Ca Na Ca O O Na Ca O Ca O", "tags": "00000101101101110010101010110010110000110110010101101101111000011010010022122212111111222121212112212111221211122211112212211211122222211221221111111111111111", "positions_angstrom": [[2.89, 8.423, 5.625], [7.888, 6.806, 5.973], [8.286, 2.009, 6.952], [9.665, 8.575, 5.477], [4.387, 8.602, 5.05], [7.552, 2.988, 11.246], [6.776, 9.222, 8.506], [3.997, 3.305, 9.72], [9.281, 8.796, 14.923], [8.072, 8.752, 7.643], [10.118, 9.655, 11.932], [10.07, 5.933, 10.618], [1.938, 3.24, 6.692], [7.128, 10.475, 9.455], [4.526, 6.416, 10.545], [8.791, 5.343, 9.775], [1.843, 8.073, 8.166], [3.144, 2.26, 6.212], [5.344, 8.916, 12.502], [1.388, 6.0, 6.167], [6.166, 2.483, 10.478], [4.971, 0.527, 5.46], [0.063, 8.213, 12.338], [1.742, 9.541, 5.268], [8.599, 3.783, 10.245], [8.966, 5.626, 8.161], [7.363, 6.014, 10.281], [9.968, 10.294, 14.852], [0.643, 9.047, 7.625], [0.4, 2.81, 6.388], [1.012, 0.778, 9.491], [2.182, 4.626, 5.929], [3.946, 8.668, 11.638], [0.262, 4.947, 12.973], [7.006, 9.18, 5.215], [5.868, 2.868, 5.904], [1.496, 6.551, 7.698], [10.315, 5.756, 5.869], [3.208, 7.372, 10.956], [6.09, 8.112, 9.439], [8.16, 8.385, 6.048], [7.445, 0.079, 11.068], [8.199, 1.473, 11.43], [10.125, 0.452, 5.997], [8.85, 5.644, 6.538], [2.256, 0.189, 8.782], [0.329, 9.528, 6.087], [2.408, 7.977, 9.671], [4.987, 1.571, 7.964], [1.557, 2.068, 10.424], [2.11, 6.63, 11.852], [9.874, 1.693, 6.969], [0.261, 10.426, 10.674], [6.009, 10.306, 11.81], [2.157, 7.042, 5.19], [6.341, 7.63, 12.024], [6.078, 6.946, 10.559], [1.775, 4.496, 10.735], [8.483, 9.435, 11.547], [5.635, 9.435, 7.38], [4.702, 1.822, 6.371], [6.578, 3.609, 8.266], [3.113, 8.473, 7.242], [0.887, 5.556, 11.606], [10.118, 0.194, 13.225], [1.97, 3.516, 8.277], [2.36, 3.343, 9.804], [10.328, 1.296, 8.454], [8.047, 4.34, 6.074], [5.397, 2.762, 9.076], [7.188, 3.207, 6.796], [5.518, 9.542, 5.766], [3.509, 2.075, 21.123], [0.008, 0.605, 22.516], [8.888, 7.292, 16.591], [7.004, 2.075, 21.127], [5.254, 4.562, 22.892], [5.26, 7.004, 22.943], [5.229, 8.548, 19.313], [5.26, 9.812, 22.889], [3.988, 1.377, 15.789], [0.116, 6.19, 16.776], [8.677, 3.291, 19.169], [3.597, 9.848, 18.782], [5.256, 9.0, 14.028], [0.257, 4.954, 15.132], [0.006, 4.603, 20.936], [0.003, 7.326, 21.13], [0.014, 9.854, 20.931], [8.144, 5.813, 17.886], [1.761, 9.809, 22.887], [7.067, 9.519, 18.794], [3.506, 4.604, 20.937], [3.515, 4.663, 18.864], [0.006, 2.078, 21.129], [7.023, 4.425, 18.721], [3.794, 8.764, 17.104], [3.507, 7.324, 21.133], [8.754, 4.562, 22.891], [10.251, 8.706, 17.265], [7.011, 7.322, 21.124], [2.0, 1.576, 16.34], [10.338, 9.943, 18.75], [1.751, 9.073, 19.16], [1.761, 1.751, 22.939], [3.509, 0.605, 22.514], [3.534, 4.783, 15.425], [8.753, 7.007, 22.95], [5.59, 0.316, 18.134], [9.777, 3.654, 16.41], [1.817, 3.748, 19.279], [3.513, 9.849, 20.932], [7.007, 5.856, 22.52], [8.755, 3.192, 21.418], [5.182, 3.226, 19.241], [5.2, 5.959, 15.888], [5.439, 5.759, 18.838], [8.441, 0.447, 18.441], [7.006, 0.607, 22.518], [8.756, 8.442, 21.415], [6.845, 3.007, 17.073], [1.754, 4.559, 22.891], [8.761, 9.815, 22.883], [8.791, 8.59, 19.366], [8.956, 2.049, 17.213], [1.756, 8.44, 21.415], [1.029, 0.064, 15.398], [1.71, 3.354, 15.384], [4.661, 3.935, 14.156], [5.254, 1.756, 22.946], [5.256, 3.195, 21.418], [5.26, 8.44, 21.416], [1.75, 7.001, 22.945], [7.007, 9.852, 20.934], [0.002, 5.855, 22.521], [4.97, 2.074, 17.424], [3.116, 6.264, 17.754], [1.758, 3.193, 21.416], [3.504, 5.854, 22.523], [3.06, 1.142, 18.124], [8.755, 1.755, 22.945], [7.008, 4.6, 20.936], [5.058, 7.158, 17.464], [8.762, 6.035, 14.931], [3.719, 3.666, 17.115], [5.329, 9.939, 15.839], [4.107, 9.872, 9.193], [7.286, 3.666, 12.644], [8.697, 7.415, 13.109], [0.005, 2.312, 12.221], [6.764, 4.542, 14.712], [0.322, 1.245, 17.739], [6.938, 8.246, 17.177], [5.006, 2.123, 12.984], [1.767, 7.754, 16.565], [8.998, 0.908, 15.56], [10.373, 4.764, 18.59], [2.005, 5.998, 14.99]]}, "structure_after_r2SCAN": {"cell_angstrom": [10.5, 10.5, 28.0], "elements": "Si O O O O Si Si O O O Si O Si O O Si Si O Si Si O O O O O O O Si O O Si O O O O O O O Si O Si Si O O Si O Si O O O O Si O O O O Si O O O Si O O Si O O Si O O Si Si Si O Hf Hf O O O O O O O O Hf O Hf O O O O O Hf O Hf O Hf O O O O O Hf Hf O O Hf Hf O O O O O Hf Hf O O O O Hf Hf O O O O Hf Hf O O O O Hf Hf O O Hf Hf O Hf Hf O O O Hf O O Na Na O Ca Na Ca O O Na Ca O Ca O", "tags": "00000101101101110010101010110010110000110110010101101101111000011010010022122212111111222121212112212111221211122211112212211211122222211221221111111111111111", "positions_angstrom": [[2.89, 8.423, 5.625], [7.888, 6.806, 5.973], [8.286, 2.009, 6.952], [9.665, 8.575, 5.477], [4.387, 8.602, 5.05], [7.635, 2.944, 11.186], [6.776, 9.222, 8.506], [4.023, 3.293, 9.717], [9.378, 8.955, 14.638], [8.072, 8.752, 7.643], [10.267, 9.618, 11.734], [10.108, 5.955, 10.528], [1.938, 3.24, 6.692], [7.06, 10.475, 9.468], [4.565, 6.393, 10.484], [8.822, 5.313, 9.752], [1.843, 8.073, 8.166], [3.144, 2.26, 6.212], [5.4, 8.848, 12.49], [1.388, 6.0, 6.167], [6.204, 2.481, 10.477], [4.971, 0.527, 5.46], [0.188, 8.181, 12.188], [1.742, 9.541, 5.268], [8.672, 3.742, 10.173], [8.966, 5.626, 8.161], [7.392, 5.947, 10.28], [10.136, 10.421, 14.577], [0.643, 9.047, 7.625], [0.4, 2.81, 6.388], [1.096, 0.791, 9.376], [2.182, 4.626, 5.929], [4.043, 8.676, 11.541], [0.291, 4.98, 12.839], [7.006, 9.18, 5.215], [5.868, 2.868, 5.904], [1.496, 6.551, 7.698], [10.315, 5.756, 5.869], [3.281, 7.38, 10.892], [6.145, 8.065, 9.407], [8.16, 8.385, 6.048], [7.515, 0.036, 11.05], [8.272, 1.434, 11.348], [10.125, 0.452, 5.997], [8.85, 5.644, 6.538], [2.342, 0.363, 8.555], [0.329, 9.528, 6.087], [2.453, 8.038, 9.648], [4.987, 1.571, 7.964], [1.602, 2.023, 10.407], [2.185, 6.62, 11.76], [9.874, 1.693, 6.969], [0.455, 10.236, 10.429], [6.154, 10.246, 11.92], [2.157, 7.042, 5.19], [6.408, 7.592, 11.976], [6.12, 6.902, 10.52], [1.787, 4.48, 10.684], [8.616, 9.399, 11.376], [5.635, 9.435, 7.38], [4.702, 1.822, 6.371], [6.578, 3.609, 8.266], [3.113, 8.473, 7.242], [0.933, 5.598, 11.499], [10.299, 0.243, 12.938], [1.97, 3.516, 8.277], [2.389, 3.312, 9.79], [10.328, 1.296, 8.454], [8.047, 4.34, 6.074], [5.419, 2.747, 9.079], [7.188, 3.207, 6.796], [5.518, 9.542, 5.766], [3.717, 2.209, 20.748], [0.216, 0.738, 22.141], [9.08, 7.487, 16.343], [7.212, 2.208, 20.752], [5.462, 4.696, 22.518], [5.467, 7.137, 22.569], [5.44, 8.708, 18.948], [5.468, 9.945, 22.514], [4.222, 1.551, 15.37], [0.313, 6.403, 16.54], [8.865, 3.428, 18.816], [3.817, 10.012, 18.418], [5.196, 8.791, 14.007], [0.425, 5.133, 14.921], [0.213, 4.736, 20.561], [0.211, 7.46, 20.756], [0.222, 9.987, 20.557], [8.323, 5.984, 17.602], [1.969, 9.942, 22.512], [7.276, 9.685, 18.44], [3.714, 4.737, 20.562], [3.722, 4.814, 18.488], [0.214, 2.211, 20.755], [7.209, 4.585, 18.38], [3.998, 8.932, 16.768], [3.715, 7.457, 20.758], [8.962, 4.696, 22.516], [10.474, 8.95, 16.873], [7.219, 7.456, 20.75], [2.199, 1.735, 15.995], [10.558, 10.114, 18.395], [1.966, 9.235, 18.776], [1.969, 1.884, 22.564], [3.717, 0.738, 22.139], [3.714, 4.996, 15.091], [8.961, 7.14, 22.576], [5.813, 0.477, 17.751], [9.993, 3.825, 16.176], [2.025, 3.896, 18.894], [3.721, 9.982, 20.557], [7.215, 5.99, 22.145], [8.963, 3.326, 21.043], [5.386, 3.363, 18.866], [5.432, 6.083, 15.59], [5.627, 5.917, 18.493], [8.661, 0.616, 18.133], [7.214, 0.74, 22.144], [8.964, 8.576, 21.04], [7.05, 3.183, 16.691], [1.962, 4.692, 22.517], [8.969, 9.949, 22.509], [9.005, 8.719, 18.964], [9.154, 2.21, 16.918], [1.964, 8.573, 21.04], [1.217, 0.225, 15.064], [1.904, 3.522, 15.092], [4.796, 4.194, 13.783], [5.462, 1.889, 22.571], [5.464, 3.328, 21.043], [5.468, 8.574, 21.042], [1.958, 7.135, 22.57], [7.215, 9.986, 20.56], [0.21, 5.988, 22.146], [5.178, 2.233, 17.039], [3.327, 6.408, 17.364], [1.965, 3.326, 21.041], [3.712, 5.988, 22.148], [3.29, 1.305, 17.733], [8.963, 1.889, 22.57], [7.216, 4.734, 20.562], [5.26, 7.323, 17.111], [8.925, 6.187, 14.738], [3.949, 3.828, 16.745], [5.578, 10.116, 15.535], [4.08, 9.9, 9.169], [7.469, 3.629, 12.589], [8.778, 7.471, 12.913], [0.081, 2.451, 12.212], [6.95, 4.664, 14.527], [0.537, 1.413, 17.392], [7.131, 8.419, 16.827], [5.02, 2.185, 12.988], [1.976, 7.947, 16.224], [9.187, 1.078, 15.242], [10.572, 4.93, 18.28], [2.154, 6.183, 14.68]]}, "run_times": ["melt and quench of 2 cells with the learned potential PET-MAD, 64 runs (158 atoms): 2,185 to 5,118 s each on 4 vCPUs (AMD EPYC, Intel Xeon).", "r²SCAN relaxation, 128 runs (158 atoms): 114 to 1,376 s each on 16 vCPUs (AMD EPYC, Intel Xeon).", "HSE06 single point, 4 runs (158 atoms): 381 to 628 s each on 16 vCPUs (AMD EPYC)."]}